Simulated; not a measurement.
{"formula": "Sc2Co5Zn5", "space_group": "Pmmm", "property": "magnetic ground state among collinear orders", "method": {"name": "r²SCAN", "program": "dft", "known_error": "On metals of V to Ni other than oxides and halides in our tests, it told rightly whether a magnet has a net moment or is an antiferromagnet in 82 of 96, made strong magnets' net moments 14% too large on average, and gave moments to 13 of 22 that have no magnetic order. Its competing phases and elements may have used any of our builds. Put on one zero, their energies agreed within 0.13 meV per atom in nine of ten, but about one magnetic run in fifty ended in another state."}, "notes": ["The moments are spins alone, and a site's is that within a sphere whose radius is about 0.4 of its atom's shortest bond.", "A label such as Sc1 counts that element's sites, in the structure's order.", "Moments that are too large can reverse the polarisation's sign, as they do in iron.", "r²SCAN puts the magnetic metals Cr, Fe and Co too low in energy beside many of their compounds, so one that has been made can seem unstable, most of all where that element is among its competing phases.", "In our tests r²SCAN made most magnetic metals' net moments too large, a few by over half. A weak moment can be several times too large, and even a large one may not be real."], "caution": "Some of these results are doubtful; see the notes after them.", "values": {"magnetic_order": "ferromagnetic", "kind_of_order_is_decided_in_this_method": true, "net_moment_μB_per_formula_unit": 6.56, "magnetisation_T": 0.45, "site_moments_μB": {"Sc1": -0.24, "Sc2": -0.24, "Co1": 1.82, "Co2": 1.62, "Zn1": -0.04, "Zn2": -0.03}, "spin_polarisation_at_fermi_level_percent": -18, "list_of_orders": [{"order": "parallel spins", "energy_meV_per_magnetic_atom": 0}, {"order": "spins opposed in none of the Co2–Co2 pairs at 2.41 Å, none of the Co1–Co2 pairs at 2.41 Å, none of the Co1–Co1 pairs at 4.08 Å and all of the Co2–Co2 pairs at 4.43 Å", "energy_meV_per_magnetic_atom": 5.2}, {"order": "spins opposed in none of the Co2–Co2 pairs at 2.41 Å, none of the Co1–Co2 pairs at 2.41 Å, all of the Co1–Co1 pairs at 4.08 Å and none of the Co2–Co2 pairs at 4.43 Å", "energy_meV_per_magnetic_atom": 10.3}, {"order": "spins opposed in all of the Co2–Co2 pairs at 2.41 Å, none of the Co1–Co2 pairs at 2.41 Å, all of the Co1–Co1 pairs at 4.08 Å and all of the Co2–Co2 pairs at 4.43 Å", "energy_meV_per_magnetic_atom": 79}]}, "structure": {"cell": {"a": 4.081, "b": 4.843, "c": 8.596}, "sites": [["Sc", "1a", 0, 0, 0], ["Sc", "1g", 0, 0.5, 0.5], ["Co", "1d", 0.5, 0, 0.5], ["Co", "4v", 0.5, 0.2517, 0.2578], ["Zn", "1f", 0.5, 0.5, 0], ["Zn", "2q", 0, 0, 0.3302], ["Zn", "2r", 0, 0.5, 0.1771]], "relaxed_in": "r²SCAN", "starting_structure": "a calculated one from the Alexandria database"}, "ground_state": {"method": "r²SCAN", "program": "dft", "energy_above_hull_meV_per_atom": 94}, "notes_on_the_results": {"notes": ["By their coarse meshes of k-points, the list's energies can be several meV off.", "The polarisation is averaged over about 0.1 eV, and is negative since it favours the minority spin.", "This is the lowest state found from 21 collinear starts. The list's distances and energies, per Co, are from rougher runs with fewer k-points, on the structure relaxed from parallel spins. With the two compared states relaxed and with the full k-points, the best other state lies 4.4 meV per Co higher. The list leaves out further states, from +22 up."]}}